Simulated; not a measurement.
{"formula": "Co4PdS8", "space_group": "C2/m", "property": "Bader charges", "method": {"name": "r²SCAN, with Bader's analysis of the density", "program": "our DFT code", "known_error": "In our tests on over 100 crystals, our DFT code's and VASP's mean charges of an element differed by 0.01 e in the median, and by about 0.3 e at most, in perchlorates, where our DFT code's match a calculation with all the electrons."}, "notes": ["Sites are numbered by element in the order of the structure's list, and are given only where an element's atoms differ by 0.05 e or more.", "A Bader charge is not an oxidation state: in a salt it's usually smaller, and in an alloy it also counts how the atoms share the space.", "Our own script averages the atoms' charges, and gives any maximum of the density on a bond between two like atoms of a non-metal or metalloid to those atoms.", "Electrons between the atoms, as in an electride, count as an atom's unless the density has a maximum there."], "values": {"mean_charges_e": {"Co": 0.79, "Pd": 0.53, "S": -0.46}, "charges_of_unlike_sites_e": {"S1": -0.49, "S2": -0.43, "S3": -0.46}, "mean_basin_volumes_Å3": {"Co": 9.0, "Pd": 14.7, "S": 19.5}}, "structure": {"cell": {"a": 10.799, "b": 6.652, "c": 7.8, "beta": 132.51}, "sites": [["Co", "4g", 0, 0.269, 0], ["Co", "4i", 0.272, 0, 0.5099], ["Pd", "2c", 0, 0, 0.5], ["S", "4i", 0.011, 0, 0.8234], ["S", "4i", 0.4656, 0, 0.166], ["S", "8j", 0.226, 0.2416, 0.6702]], "relaxed_in": "r²SCAN", "starting_structure": "a calculated one from the Alexandria database"}, "ground_state": {"method": "r²SCAN", "program": "our DFT code", "energy_above_hull_meV_per_atom": 70, "magnetic_order": "none"}, "run_times": {"this_property": ["Our DFT code, r²SCAN single point with Bader charges (13 atoms, 448 k-points): 20 s on 16 vCPUs (AMD EPYC)."]}}